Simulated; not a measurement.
{"formula": "Ca3Rh2Bi4", "space_group": "C2/m", "property": "Bader charges", "method": {"name": "r²SCAN+rVV10, with Bader's analysis of the density", "program": "our DFT code", "known_error": "In our tests on over 100 crystals, our DFT code's and VASP's mean charges of an element differed by 0.01 e in the median, and by about 0.3 e at most, in perchlorates, where our DFT code's match a calculation with all the electrons."}, "notes": ["Sites are numbered by element in the order of the structure's list, and are given only where an element's atoms differ by 0.05 e or more.", "A Bader charge is not an oxidation state: in a salt it's usually smaller, and in an alloy it also counts how the atoms share the space.", "Our own script averages the atoms' charges, and gives any maximum of the density on a bond between two like atoms of a non-metal or metalloid to those atoms.", "Electrons between the atoms, as in an electride, count as an atom's unless the density has a maximum there.", "The values leave out spin–orbit coupling."], "structure": {"cell": {"a": 11.477, "b": 4.711, "c": 9.125, "beta": 105.83}, "sites": [["Ca", "2a", 0, 0, 0], ["Ca", "4i", 0.3713, 0, 0.3092], ["Rh", "4i", 0.2991, 0, 0.6007], ["Bi", "4i", 0.087, 0, 0.3801], ["Bi", "4i", 0.2994, 0, 0.9039]], "relaxed_in": "r²SCAN+rVV10", "starting_structure": "a calculated one from the Alexandria database"}, "values": {"mean_charges_e": {"Ca": 1.38, "Rh": -0.77, "Bi": -0.65}, "charges_of_unlike_sites_e": {"Bi1": -0.43, "Bi2": -0.87}, "mean_basin_volumes_Å3": {"Ca": 15.2, "Rh": 22.7, "Bi": 36.6}}, "ground_state": {"method": "r²SCAN+rVV10", "program": "our DFT code", "energy_above_hull_meV_per_atom": 72, "magnetic_order": "none"}, "run_times": {"this_property": ["Our DFT code, r²SCAN+rVV10 single point with Bader charges (9 atoms, 450 k-points): 21 s on 16 vCPUs (AMD EPYC)."]}}